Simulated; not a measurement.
{"formula": "MnIr", "space_group": "P4/mmm", "property": "dilute substitutional solute", "of": {"solute": "Ta"}, "method": {"name": "r²SCAN supercell, relaxed in a fixed cell and corrected for its strain", "program": "dft", "known_error": "In pure non-magnetic metals, plain r²SCAN missed 22 measured heats of solution by 0.13 eV on average and up to 0.5, 32 changes of volume by 0.6 Å³ and up to 3.8, with transition metals' the worst, and 18 bindings with a vacancy by 0.07 eV and up to 0.2, and all three heats at saturation were 0.3 to 0.7 eV too high; no compound was checked; no magnet was checked in this functional."}, "notes": ["One atom of Ta took the place of one of Mn or Ir in an antiferromagnetic supercell of 64 atoms that repeats every 10.6 Å, and the atoms were relaxed in the fixed cell. Each of two unlike sites was calculated.", "No site between the atoms was calculated. Each relaxation kept its starting symmetry, so a lower form with less would have been missed. Zero-point motion and the entropy of vibrations are left out.", "The values leave out spin–orbit coupling.", "The remaining notes are on the crystal's structure and ground state.", "r²SCAN can give a metal moments that are too large, or that the real one lacks, and can choose the wrong order.", "r²SCAN's large moments on Mn made several metals' volumes over 5% too large in our tests."], "structure": {"cell": {"a": 2.739, "c": 3.613}, "sites": [["Mn", "1a", 0, 0, 0], ["Ir", "1d", 0.5, 0.5, 0.5]], "relaxed_in": "r²SCAN", "starting_structure": "a measured one from the Crystallography Open Database"}, "values": {"replaces": "Mn", "heat_of_solution_from_its_element_eV": -1.45, "chemical_potential_of_the_replaced_atom_for_that_heat_from_its_element_eV": -0.91, "heat_of_solution_at_saturation_eV": 0.2, "change_of_volume_Å3_per_solute_atom": 7.5}, "ground_state": {"method": "r²SCAN", "program": "dft", "energy_above_hull_meV_per_atom": 0, "magnetic_order": "antiferromagnetic"}, "notes_on_the_results": {"notes": ["Its heat of solution on Mn is −1.45 eV, counted from bcc Ta (space group Im-3m), so dissolving it gives off heat. That is for the growth of the host that favours the solute most, with a chemical potential, counted from the element at 0 K, of −0.91 eV for Mn, in equilibrium with solid MnIr₇ from Alexandria. It would be 0.28 eV on Ir, in the growth that favours each. At saturation the heat on Mn is 0.20 eV, with chemical potentials, counted from the elements at 0 K, of −1.02 eV for Ta and −0.28 eV for Mn, in equilibrium with solid Mn₂Ir from Alexandria and solid TaIr₃ from the Materials Project. The higher that is, the less dissolves.", "Relaxing moves the nearest atoms: 8 Ir by 0.01 Å outwards on average; 4 Mn by 0.08 Å outwards on average. By the cell's stress and the host's bulk modulus, each atom of Ta would swell the crystal by 7.5 Å³, or 55% of a mean atom's volume. For the fixed cell's strain, 0.03 eV has been taken off its energy there. The Ta has next to no moment."]}, "run_times": {"this_property": ["Choice of a supercell: 3 s on 16 vCPUs (Intel Xeon).", "r²SCAN single point, 3 runs (4 atoms, 3,072 k-points, spin-polarised): 15 to 18 s each on 4 vCPUs (AMD EPYC), summing to 50 s.", "r²SCAN single point, 6 runs (64 atoms, spin-polarised): from 33 s (16 k-points) to 3.8 min (192 k-points) on 16 vCPUs, summing to 12 min.", "r²SCAN relaxation in a fixed cell, 4 runs (64 atoms, 16 k-points, spin-polarised): from 49 s (4 steps) to 68 s (5 steps) on 16 vCPUs (AMD EPYC), summing to 3.8 min.", "Together these used 4.2 vCPU-hours.", "Its runs, timed or not, include those on the perfect crystal, but not any shared ones behind its elements' energies and its competing phases."]}}